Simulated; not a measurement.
{"formula": "MgRh3B", "space_group": "Imm2", "property": "Bader charges", "method": {"name": "r²SCAN, with Bader's analysis of the density", "program": "our DFT code", "known_error": "In our tests on over 100 crystals, our DFT code's and VASP's mean charges of an element differed by 0.01 e in the median, and by about 0.3 e at most, in perchlorates, where our DFT code's match a calculation with all the electrons."}, "notes": ["Sites are numbered by element in the order of the structure's list, and are given only where an element's atoms differ by 0.05 e or more.", "A Bader charge is not an oxidation state: in a salt it's usually smaller, and in an alloy it also counts how the atoms share the space.", "Our own script averages the atoms' charges, and gives any maximum of the density on a bond between two like atoms of a non-metal or metalloid to those atoms.", "Electrons between the atoms, as in an electride, count as an atom's unless the density has a maximum there."], "caution": "The crystal's structure or ground state is in some doubt; see the notes after the results.", "values": {"mean_charges_e": {"Mg": 1.6, "Rh": -0.58, "B": 0.13}, "charges_of_unlike_sites_e": {"Rh1": -0.4, "Rh2": -0.67}, "mean_basin_volumes_Å3": {"Mg": 5.8, "Rh": 17.8, "B": 6.8}}, "structure": {"cell": {"a": 2.815, "b": 5.434, "c": 8.617}, "sites": [["Mg", "2a", 0, 0, 0], ["Rh", "2a", 0, 0, 0.4548], ["Rh", "4d", 0, 0.2592, 0.7285], ["B", "2b", 0, 0.5, 0.1487]], "relaxed_in": "r²SCAN", "starting_structure": "a calculated one from the Alexandria database"}, "ground_state": {"method": "r²SCAN", "program": "our DFT code", "energy_above_hull_meV_per_atom": 72, "magnetic_order": "ferromagnetic"}, "notes_on_the_results": {"notes": ["The remaining notes are on the crystal's structure and ground state.", "DFT often gives a metal weak moments that the real one lacks, so this one's may not be real."]}, "run_times": {"this_property": ["Our DFT code, r²SCAN single point with Bader charges (5 atoms, 1,296 k-points, spin-polarised): 2.8 min on 4 vCPUs (Intel Xeon)."]}}